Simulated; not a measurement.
{"formula": "Mg2Pt8Sb", "space_group": "P4/mmm", "property": "electric field gradients and quadrupole couplings", "method": {"name": "r²SCAN", "program": "dft", "known_error": "These runs use's own PAW data, which differ from the ground state's."}, "notes": ["The gradients are for atoms at rest. Vzz is the tensor's principal value of largest size. A coupling is the size of eQVzz/h, for the isotope's tabulated quadrupole moment Q (Stone, IAEA, INDC(NDS)-0833, 2021). A site's number counts its element's sites in the structure's order.", "Spin–orbit coupling is left out, which can move the gradients at and beside Pt and Sb. In our tests it moved some heavy elements' by next to nothing, and Bi's in Bi₂Se₃ by over half."], "caution": "Some of these results are doubtful; see the notes after them.", "values": {"sites": {"Mg": {"Vzz_1e21_V_per_m2": -0.06, "asymmetry": 0.0, "isotope": "25Mg", "quadrupole_coupling_size_MHz": 0.29, "highest_NQR_line_MHz": 0.087}, "Pt1": {"Vzz_1e21_V_per_m2": -7.12, "asymmetry": 0.6, "Vzz_axis": "at right angles to c"}, "Pt2": {"Vzz_1e21_V_per_m2": -6.56, "asymmetry": 0.0, "Vzz_axis": "along c"}, "Pt3": {"Vzz_1e21_V_per_m2": 8.2, "asymmetry": 0.03, "Vzz_axis": "along c"}, "Sb": {"Vzz_1e21_V_per_m2": -1.82, "asymmetry": 0.0, "isotope": "121Sb", "quadrupole_coupling_size_MHz": 23.9, "highest_NQR_line_MHz": 7.17}}}, "structure": {"cell": {"a": 3.938, "c": 11.566}, "sites": [["Mg", "2g", 0, 0, 0.3291], ["Pt", "2e", 0, 0.5, 0.5], ["Pt", "2h", 0.5, 0.5, 0.3314], ["Pt", "4i", 0, 0.5, 0.1602], ["Sb", "1c", 0.5, 0.5, 0]], "relaxed_in": "r²SCAN", "starting_structure": "a guess, made by putting other elements into another crystal's structure, and relaxing or resizing it with learned potentials"}, "ground_state": {"method": "r²SCAN", "program": "dft", "energy_above_hull_meV_per_atom": 4, "magnetic_order": "none"}, "notes_on_the_results": {"notes": ["At Pt3, a coarser mesh of k-points changes the gradient by 6%.", "By Löwdin's projections in the DFT code, Pt1's d orbitals hold 9.10 electrons, and dxy + dx²−y² − (dxz + dyz)/2 − dz² is +0.16, with z along the axis of Vzz; Pt2's d orbitals hold 9.12 electrons, and dxy + dx²−y² − (dxz + dyz)/2 − dz² is +0.14, with z along the axis of Vzz; Pt3's d orbitals hold 9.10 electrons, and dxy + dx²−y² − (dxz + dyz)/2 − dz² is −0.07, with z along the axis of Vzz. These counts move charge from anions to cations, so they compare only between sites with like neighbours, and to about 0.03 electron. A positive imbalance makes Vzz more positive, but uneven p orbitals, which aren't counted, often outweigh it.", "The gradient at Pt1, Pt2 and Pt3 is what is left of large parts that cancel.", "At Mg and Sb, a coarser mesh of k-points may change the gradient by up to a quarter, or by 0.04 × 10²¹ V/m² where it is small.", "We haven't compared a gradient at Pt1, Pt2 and Pt3 with measurement, so the known error doesn't cover it."]}, "run_times": {"this_property": ["r²SCAN single point with electric field gradients (11 atoms, 1,024 k-points): 47 s on 4 vCPUs (Intel Xeon).", "r²SCAN single point with electric field gradients on a coarser k-mesh as a check (11 atoms, 486 k-points): 25 s on 4 vCPUs (Intel Xeon).", "r²SCAN single point (11 atoms, 486 k-points): 35 s on 4 vCPUs (AMD EPYC).", "Together these used 7.1 vCPU-minutes."]}}